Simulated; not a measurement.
{"formula": "ErCo3Si2", "space_group": "Imma", "property": "vacancy", "of": {"defect": "Co vacancy", "charge": 0}, "method": {"name": "r²SCAN supercell, relaxed in a fixed cell", "program": "our DFT code", "known_error": "In 25 pure metals the vacancy's energy was 0.3 eV from the measured one on average and up to 1.1 eV off; no alloy or metallic compound was checked, and of magnetic compounds only two oxides, whose O vacancies were 0.3 and 0.9 eV too high."}, "notes": ["An element's sites are numbered in the order in which the structure lists them.", "The remaining notes are on the crystal's structure and ground state.", "Er is calculated as trivalent, with its 4f electrons held in the core, so their moment and levels are left out. Its PAW file is pslibrary's, regenerated with an added f projector that was set by agreement with VASP.", "r²SCAN puts the magnetic metals Cr, Fe and Co too low in energy beside many of their compounds, so one that has been made can seem unstable, most of all where that element is among its competing phases."], "structure": {"cell": {"a": 6.781, "b": 8.943, "c": 5.183}, "sites": [["Er", "4e", 0, 0.25, 0.715], ["Co", "4c", 0.25, 0.25, 0.25], ["Co", "8f", 0.2786, 0, 0], ["Si", "8h", 0, 0.08, 0.2028]], "relaxed_in": "r²SCAN", "starting_structure": "a calculated one from the Materials Project"}, "values": {"formation_energy_with_its_atom_put_in_its_element_eV": null, "element_as": null, "change_of_net_moment_without_4f_moments_muB": null}, "ground_state": {"method": "r²SCAN", "program": "our DFT code", "energy_above_hull_meV_per_atom": 15, "magnetic_order_without_4f_moments": "none"}, "notes_on_the_results": {"notes": ["Its energy isn't settled. It changes the moments of atoms over 5.2 Å away by up to 0.3 μB, so either its own holes or electrons have settled far from it, or the whole supercell has turned magnetic. In a supercell of 72 atoms that repeats every 10.3 Å, the calculation gave 1.62 eV for the vacancy on Co1, against ferromagnetic fcc Co (space group Fm-3m, lower in r²SCAN than its usual form). The cell's net moment changed by 0.71 μB. A lone vacancy's energy in this crystal may be very different, so nothing here counts as a value. A learned potential (PET-OMat) gave DFT its first guess."]}, "run_times": {"this_property": ["The learned potential PET-OMat, relaxations of a supercell with a vacancy (71 atoms, 2 defect positions): 43 s on 16 vCPUs (AMD EPYC).", "Our DFT code, r²SCAN relaxation in a fixed cell, 5 runs (20 k-points): from 41 s (71 atoms, 4 steps) to 3.5 min (71 atoms, spin-polarised, 4 steps) on 16 vCPUs, summing to 9.8 min.", "Our DFT code, r²SCAN single point, 8 runs: from 15 s (12 atoms, 1,152 k-points) to 7.8 min (71 atoms, 192 k-points, spin-polarised) on 16 vCPUs (AMD EPYC), summing to 16 min.", "Our DFT code, r²SCAN single point (12 atoms, 120 k-points): 5 s on 4 vCPUs (AMD EPYC).", "Together these used 7.1 vCPU-hours.", "Its runs, timed or not, include those on the perfect crystal, but not any shared ones behind its element's energy."]}}